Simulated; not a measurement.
{"formula": "YbAgO2", "space_group": "R-3m", "property": "magnetic ordering temperature, exchange couplings and magnons", "method": {"name": "r²SCAN fit to collinear orders' energies, with a classical Monte Carlo", "program": "The DFT code and UppASD 6.0.2", "known_error": "Our tests had too few crystals with such spins to give its error."}, "notes": ["These values belong to the calculated collinear order, which may well not be the real one, and another order would have others.", "The couplings are from the energies of collinear orders, with the relaxed crystal held. 16 runs were made, in cells of up to 16 atoms. The k-meshes have 72 to 169 points.", "The Curie–Weiss temperature is much rougher than an ordering temperature, and can have the wrong sign where couplings compete.", "With the same couplings, quantum spins S would have mean-field and Curie–Weiss temperatures (S + 1)/S times as large as these classical ones.", "The remaining notes are on the crystal's structure and ground state.", "r²SCAN binds trivalent Yb too weakly, by about 0.6 eV for each Yb atom beyond its usual error, and divalent YbCl₂ by 0.4, in our tests against measurement. It also puts Yb's filled 4f levels too high, which narrows the gap of a compound of divalent Yb or closes it.", "Beside the open 4f shell of trivalent Ce, Eu or Yb, the gap in r²SCAN usually opens at the 4f levels, and was 4 to 8 times too narrow in our tests on five oxides.", "With spin–orbit coupling a gap in r²SCAN is usually too narrow, so it needn't be nearer the real one than the gap without.", "r²SCAN can choose the wrong magnetic order, or give one to a crystal that really has none."], "caution": "Some of these results are doubtful; see the notes after them.", "structure": {"cell": {"a": 3.435, "c": 18.54}, "sites": [["Ag", "3a", 0, 0, 0], ["Yb", "3b", 0, 0, 0.5], ["O", "6c", 0, 0, 0.1111]], "relaxed_in": "r²SCAN", "starting_structure": "a calculated one from the Materials Project"}, "values": {"neel_temperature_K": null}, "ground_state": {"method": "r²SCAN", "program": "dft", "energy_above_hull_meV_per_atom": 0, "magnetic_order": "antiferromagnetic", "kind_of_order_is_decided_in_this_method": false}, "notes_on_the_results": {"notes": ["Because of the f moments of Yb, none of the figures below is given as a value.", "They are fitted to E = −Σ J e·e over pairs of unit vectors, so a positive J favours parallel spins. There are 5 couplings, out to 7.3 Å, which take in those of longer bonds. Of the couplings, 2 are too small to tell from none, and taken as none. The fit misses the energies by 0.03 meV per spin, where those energies span 2.7 meV per spin. So large a misfit could hide weak couplings that matter, so the results are rough. The spins are Yb 1.0 μB, by the orders' net moments. Spin–orbit coupling is left out, and the functional describes the f moments of Yb badly, so what follows may be far from the truth.", "The chief couplings in meV, each with the first atom's number of such neighbours and how their spins lie: Yb–Yb +0.63 (6 at 3.43 Å, parallel), −0.02 (6 at 5.95 Å, parallel), −0.06 (6 at 6.49 Å, opposed).", "All of one atom's couplings add up to: Yb +4.00 meV. In such a sum each counts as positive where it favours this order. In the model, parallel spins lie 0.35 meV per spin above this order, with the structure held.", "In the model this order is stable against every small turn, so no spiral, canting or other order lies lower.", "In a classical Monte Carlo (UppASD) it orders at 11 K, against 15 K in mean field. The Curie–Weiss temperature is +13 K.", "Magnons, by UppASD's linear spin-wave theory without anisotropy: their band is 12 meV wide, and long waves travel at 0.82 km/s in the fastest direction and 0.66 in the slowest.", "The remaining notes are on the crystal's structure and ground state.", "The magnetic order is undecided, since the lowest states are too close to rank with confidence.", "The gap depends on the order: in r²SCAN and on the same k-points, another state, with a net moment of 1.0 μB per formula unit, has a gap that is 0.16 eV narrower."]}, "run_times": {"this_property": ["r²SCAN single point, 6 runs (8 atoms, spin-polarised): from 18 s (169 k-points) to 82 s (140 k-points) on 4 vCPUs (AMD EPYC), summing to 5.2 min.", "r²SCAN single point, 10 runs (16 atoms, spin-polarised): from 26 s (80 k-points) to 72 s (72 k-points) on 16 vCPUs (AMD EPYC), summing to 6.6 min.", "UppASD, classical Heisenberg Monte Carlo temperature scan with the model's ground state and spin waves (2 spins and 18 couplings per cell, supercells of some thousands of spins): 40 s on 16 vCPUs (AMD EPYC).", "Together these used 2.3 vCPU-hours."]}}